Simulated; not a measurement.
{"formula": "CaLaCr2O6", "space_group": "Pmn2_1", "property": "electric field gradients and quadrupole couplings", "method": {"name": "r²SCAN+U (U = 1 eV on Cr)", "program": "dft", "known_error": "In our tests on 74 crystals, none a known magnet or with a U, 83 quadrupole couplings lay typically 10% from the measured ones, but small ones can be far off, and in four salts with nearly degenerate d orbitals Fe's Mössbauer splittings were mostly 1.6 to 3 times too large."}, "notes": ["The gradients are for atoms at rest. Vzz is the tensor's principal value of largest size. A coupling is the size of eQVzz/h, for the isotope's tabulated quadrupole moment Q (Stone, IAEA, INDC(NDS)-0833, 2021). A site's number counts its element's sites in the structure's order.", "The remaining notes are on the crystal's structure and ground state.", "In our tests on oxides, the gap in r²SCAN with a U missed measured ones by 0.5 eV on average, and was about as often too wide as too narrow.", "r²SCAN+U can choose the wrong magnetic order, or give one to a crystal that really has none."], "caution": "The crystal's structure or ground state is in some doubt; see the notes after the results.", "structure": {"cell": {"a": 7.723, "b": 5.372, "c": 5.375}, "sites": [["Ca", "2a", 0, 0.2157, 0], ["La", "2a", 0, 0.7287, 0.4919], ["Cr", "4b", 0.2496, 0.2512, 0.4942], ["O", "2a", 0, 0.2602, 0.5642], ["O", "2a", 0, 0.764, 0.9352], ["O", "4b", 0.2132, 0.4653, 0.2083], ["O", "4b", 0.2189, 0.9705, 0.2732]], "relaxed_in": "r²SCAN+U (U = 1 eV on Cr)", "starting_structure": "a calculated one from the Materials Project"}, "values": {"sites": {"Ca": {"Vzz_1e21_V_per_m2": -2.2, "asymmetry": 0.31, "isotope": "43Ca", "quadrupole_coupling_size_MHz": 2.17, "highest_NQR_line_MHz": 0.461}, "La": {"Vzz_1e21_V_per_m2": -11.0, "asymmetry": 0.33, "isotope": "139La", "quadrupole_coupling_size_MHz": 54.8, "highest_NQR_line_MHz": 11.6}, "Cr": {"Vzz_1e21_V_per_m2": -6.1, "asymmetry": 0.3, "isotope": "53Cr", "quadrupole_coupling_size_MHz": 22.1, "highest_NQR_line_MHz": 11.2}, "O1": {"Vzz_1e21_V_per_m2": 6.84, "asymmetry": 0.35, "isotope": "17O", "quadrupole_coupling_size_MHz": 4.23, "highest_NQR_line_MHz": 1.24}, "O2": {"Vzz_1e21_V_per_m2": 7.02, "asymmetry": 0.08, "isotope": "17O", "quadrupole_coupling_size_MHz": 4.34, "highest_NQR_line_MHz": 1.3}, "O3": {"Vzz_1e21_V_per_m2": 5.87, "asymmetry": 0.41, "isotope": "17O", "quadrupole_coupling_size_MHz": 3.63, "highest_NQR_line_MHz": 1.06}, "O4": {"Vzz_1e21_V_per_m2": 5.82, "asymmetry": 0.39, "isotope": "17O", "quadrupole_coupling_size_MHz": 3.6, "highest_NQR_line_MHz": 1.05}}}, "ground_state": {"method": "r²SCAN+U", "program": "dft", "energy_above_hull_meV_per_atom": 23, "magnetic_order": "antiferromagnetic"}, "notes_on_the_results": {"notes": ["The gradients are those of the magnetic state, whose order, uneven filling of the orbitals or slight distortion can give a site a gradient or an asymmetry that the structure's symmetry forbids. Where it makes a site's atoms differ, the largest is given. Vzz runs from −11.0 to −10.4 at La, from −6.10 to −2.26 at Cr, from +5.63 to +6.84 at O1, from +5.76 to +7.02 at O2, from −5.86 to +5.87 at O3 and from +4.72 to +5.82 at O4. An NQR line leaves out the hyperfine field of that order, which would split it.", "The remaining notes are on the crystal's structure and ground state.", "In its magnetic order, a distortion strains the crystal by up to 0.7% and shifts atoms by up to 0.03 Å, which is averaged out in the structure that is given.", "The electrons with a U may settle in several states, and this is the lowest that a search found in this cell."]}, "run_times": {"this_property": ["r²SCAN+U single point with electric field gradients (40 atoms, 240 k-points, spin-polarised): 3.4 min on 16 vCPUs (AMD EPYC)."]}}